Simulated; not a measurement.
{"formula": "YFe4As12", "space_group": "Im-3", "property": "Bader charges", "method": {"name": "r²SCAN, with Bader's analysis of the density", "program": "our DFT code", "known_error": "In our tests on over 100 crystals, our DFT code's and VASP's mean charges of an element differed by 0.01 e in the median, and by about 0.3 e at most, in perchlorates, where our DFT code's match a calculation with all the electrons."}, "notes": ["A Bader charge is not an oxidation state: in a salt it's usually smaller, and in an alloy it also counts how the atoms share the space.", "Our own script averages the atoms' charges, and gives any maximum of the density on a bond between two like atoms of a non-metal or metalloid to those atoms.", "Electrons between the atoms, as in an electride, count as an atom's unless the density has a maximum there.", "The remaining notes are on the crystal's structure and ground state.", "r²SCAN puts the magnetic metals Cr, Fe and Co too low in energy beside many of their compounds, so one that has been made can seem unstable, most of all where that element is among its competing phases.", "r²SCAN can give a metal moments that are too large, or that the real one lacks, and can choose the wrong order."], "caution": "The crystal's structure or ground state is in some doubt; see the notes after the results.", "structure": {"cell": {"a": 8.277}, "sites": [["Y", "2a", 0, 0, 0], ["Fe", "8c", 0.25, 0.25, 0.25], ["As", "24g", 0, 0.154, 0.3421]], "relaxed_in": "r²SCAN", "starting_structure": "a calculated one from the Alexandria database"}, "values": {"mean_charges_e": {"Y": 1.8, "Fe": 0.24, "As": -0.23}, "mean_basin_volumes_Å3": {"Y": 15.0, "Fe": 11.1, "As": 18.7}}, "ground_state": {"method": "r²SCAN", "program": "our DFT code", "energy_above_hull_meV_per_atom": 25, "magnetic_order": "ferromagnetic", "kind_of_order_is_decided_in_this_method": false}, "notes_on_the_results": {"notes": ["The remaining notes are on the crystal's structure and ground state.", "The magnetic order is undecided, since the lowest states are too close to rank with confidence."]}, "run_times": {"this_property": ["Our DFT code, r²SCAN single point with Bader charges (17 atoms, 432 k-points, spin-polarised): 1.8 min on 16 vCPUs (Intel Xeon)."]}}